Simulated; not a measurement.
{"formula": "Rb2TlTiI6", "space_group": "P-1", "property": "altermagnetism and spin splitting", "method": {"name": "r²SCAN+U+rVV10 (U = 1.4 eV on Ti)", "program": "dft", "known_error": "Its classing of a given order agreed with a second analysis for all 137 antiferromagnets in our tests, so it is as sure as the calculated order and structure."}, "notes": ["These values belong to the calculated collinear order, which may well not be the real one, and another order would have others.", "In the calculated order, spins are opposed in all of the Ti–Ti pairs at 7.94 Å and in none at 8.18 Å. The real crystal's pattern can be another.", "The values leave out spin–orbit coupling.", "The remaining notes are on the crystal's structure and ground state.", "In our tests on five chlorides and bromides, the gap in r²SCAN with a U was up to 1.5 eV too narrow.", "r²SCAN+U+rVV10 can choose the wrong magnetic order, or give one to a crystal that really has none.", "A U can give moments to a compound with one d electron that really has none, as it does the metal SrVO₃, and VO₂, whose ions really pair.", "With a U, an order of the d orbitals can distort a crystal far more than it really does."], "caution": "The crystal's structure or ground state is in some doubt; see the notes after the results.", "structure": {"cell": {"a": 7.943, "b": 8.184, "c": 8.61, "alpha": 63.61, "beta": 63.57, "gamma": 64.21}, "sites": [["Rb", "2i", 0.26, 0.2268, 0.2651], ["Tl", "1a", 0, 0, 0], ["Ti", "1h", 0.5, 0.5, 0.5], ["I", "2i", 0.1772, 0.3587, 0.6692], ["I", "2i", 0.2741, 0.7968, 0.666], ["I", "2i", 0.3678, 0.7417, 0.1884]], "relaxed_in": "r²SCAN+U+rVV10 (U = 1.4 eV on Ti)", "starting_structure": "a calculated one from the Alexandria database"}, "values": {"is_altermagnet": false, "largest_spin_moment_within_a_sphere_μB": 0.96}, "ground_state": {"method": "r²SCAN+U+rVV10", "program": "dft", "energy_above_hull_meV_per_atom": 24, "magnetic_order": "antiferromagnetic", "kind_of_order_is_decided_in_this_method": false}, "notes_on_the_results": {"notes": ["It isn't an altermagnet, since a translation takes one spin's atoms to the other's, which makes the two spins' bands the same at every k-point. None of the orders that were searched is one.", "The remaining notes are on the crystal's structure and ground state.", "The crystal's relaxation began in space group R-3 with 10 atoms in the primitive cell, and didn't keep that symmetry.", "The magnetic order is undecided, since the lowest states are too close to rank with confidence. The spins lie 7.9 Å or more apart and hardly couple, so they would be paramagnetic at all but the lowest temperatures.", "The gap depends on the order: in r²SCAN+U+rVV10 and on the same k-points, another state, with a net moment of 1.0 μB per formula unit, has a gap that is 0.09 eV narrower."]}}